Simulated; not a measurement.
{"property": "core-level binding energies and their shifts (XPS)", "surface": "Si(100)-(2×1), with one NH₂ and one H on each dimer, and every NH₂ on the same side of the row", "species": "Cl2 (chlorine), after a reaction on the surface. It is split into Cl (bonded to the surface's Si) and Cl (with no bond to the surface). Within the adsorbate 1 Cl–Cl bond opened. Within the slab 1 Si–H bond opened and 1 N–H bond formed.", "structure_from": "r²SCAN+rVV10 in our DFT code relaxed it, after a search with a learned potential. That search was for the whole adsorbate and met this product on the way, so other products may lie lower, and the barrier to it wasn't calculated. In that functional it lies at -3.82 eV from the clean slab and the free adsorbate.", "series": ["Core levels of the products of the adsorption of chlorinating gases on Si(100)-(2×1), with one NH₂ and one H on each dimer, and every NH₂ on the same side of the row, changing the gas", "Core levels of the products of the adsorption of Cl2 on Si(100), changing how the surface is ended"], "slab": "The slab was cut from the bulk crystal, with 7 atomic layers and an H-capped back. The lowest 2 layers and their H are held. The top's arrangement is the lowest in DFT of several that annealing with the learned potential PET-MAD-S proposed. Here its cell has 56 Si, 28 H, 4 N and 2 Cl in all, on 1.18 nm², which makes 0.85 of the added species per nm².", "definition": "A binding energy is the energy that takes one electron out of that atom's core shell, with the other electrons relaxed and the nuclei held, as in the main line of an X-ray photoelectron spectrum (XPS). It counts from the clean face's vacuum level, with the substrate's own lines held where they are on the clean face, as spectra are aligned in practice. A measured spectrum counts from the sample's Fermi level, and so lies several eV lower, so it's the distances between the lines here, the substrate's included, that compare with one. A shift is this line less the other, so that a positive one is a higher binding energy. Its initial-state part is the change in the depth of the shell's Kohn–Sham level without a hole, and its final-state part is the rest, which is negative where the hole is better screened. Satellites, multiplets and vibrations are left out.", "method": "Plane-wave PAW DFT in VASP 6.6.1, in r²SCAN, HSE06 and PBEsol, all on that one structure, with a cutoff of 450 eV, real-space projectors, Gaussian smearing of 0.05 eV, a shifted 2×2 mesh, and the Coulomb kernel cut off across the vacuum. The PAW files are Si_GW, H, N_GW and Cl_GW. Each energy is the difference of two self-consistent total energies, with and without the hole (ΔSCF). The hole is spherical and has no spin, and the rest of the core is frozen. The runs have no spin. The electron leaves the slab. Our own classical correction turns the thin slab, with a hole in every cell, into a thick solid with one hole. It treats the hole as a charge in a layered dielectric (after Komsa and Pasquarello, Phys. Rev. Lett. 110, 095505, 2013), whose permittivity is the slab's own answer to a field in r²SCAN. With a hole the bands' fillings are held, with few or no empty bands, so VASP's warnings of too few bands and of their order are expected. The energy is minimised until a step gains under 3 meV, or for at most 16 steps (twice, if those still gain over 30), in PBEsol from the ground state's orbitals, and then in each other functional from the last one's. That aims at the state which grows out of the ground state, though where the hole pulls an empty level down, electrons can drift into it. HSE06 took one point of that mesh, plus r²SCAN's change from there to the whole mesh. Charges are Bader's, from critic2, and count the hole's own. They're only a rough guide to a shift, since a hole makes its atom's basin swell, and the border between two atoms of one element moves easily. So a species' gain of Bader electrons overstates what the hole draws from the slab, most of all where its atom is bonded to the surface. A bond here is a distance within about 0.4 Å of the sum of two covalent radii.", "scale": "The calculation gives only differences, so each functional is made to match one measured line of each element, which no shift depends on: Cl 2p3/2 at 207.39 eV in HCl gas (as given by Beach, 1985); Si 2p3/2 at 107.1 eV in SiH4 gas (our estimate from the 107.3 eV that Ozaki et al., 2016 give for Si 2p, which we take for the doublet's centre); N 1s at 405.52 eV in NH3 gas (as given by Jana and Herbert, 2023).", "known_errors": "Our lab check was on bare and ended faces of Si, Ge, diamond and SiC, small organic molecules on Si and Ge, and bare III–V faces. r²SCAN missed 31 measured shifts between two lines of one element in one sample by 0.12 eV on average, or 25% of their mean size (HSE06 by 0.12 eV and PBEsol by 0.14 eV), and by 0.6 at most, and had the right sign in 24 of the 25 of 0.2 eV or more. It missed 6 distances between lines of unlike elements by 0.17 eV on average, or 0.06% (HSE06 by 0.16 eV and PBEsol by 0.24 eV), and by 0.3 at most. In a change of those from one species or surface to another it missed by 0.23 eV, or 25% of the changes' mean size. That met our own marks. On the molecules by which we chose the PAW files, r²SCAN's shifts differed on average from those of all-electron PySCF, whose whole core relaxes, by 0.09 eV for Cl (3%; 7 molecules; 0.03 eV in the final-state part alone), 0.18 eV for Si (7%; 6 molecules; 0.11 eV in the final-state part alone) and 0.04 eV for N (1%; 8 molecules; 0.02 eV in the final-state part alone). In tests on a few insulators and semiconductors, a line moved by 0.03 eV on average and 0.16 at most with the holes twice as far apart, at the same coverage (21 holes, in PBEsol); by 0.03 eV on average and 0.10 at most with a thicker slab (9 holes, in PBEsol); by 0.01 eV on average and 0.08 at most with a finer k-mesh (15 holes, in PBEsol); by 0.03 eV on average and 0.13 at most with a cutoff of 600 eV and exact projectors (9 holes, in r²SCAN). No shift of a surface species from a free molecule was checked against measurements, and such a one also has the error of the face's vacuum level. The lines are for this coverage, and include the field of the species in the other cells. In three PBEsol tests outside metals, a quarter of the coverage moved a line by 0.14 to 0.37 eV, or 14 to 27% of the species' change to the vacuum level. A line also depends on its structure: bonds 0.02 Å shorter moved one molecule's Hf 4f by 0.22 eV.", "substrate": {"about": "Its own lines are of a hole on one atom near the clean slab's middle, which is only 6 Å under its outermost atoms, moved by their initial-state shifts to the mean of that element's atoms there.", "binding_energy_eV": {"Si 2p3/2": {"r²SCAN": 103.25, "HSE06": 103.36, "PBEsol": 103.39}}, "standard_deviation_of_those_atoms'_levels_in_r²SCAN_eV": {"Si": 0.16}, "electronic_permittivity_in_the_slab's_middle_in_r²SCAN": 11.6, "change_of_the_vacuum_level_from_the_clean_face's_in_r²SCAN_eV": 0.66}, "lines": [{"line": "Cl 2p3/2", "atom": "Cl1", "which_is": "Cl, bonded to Si of the surface", "atoms_like_it_with_itself": 1, "bond_lengths_ang": {"surface Si": [2.12]}, "height_over_the_clean_face's_outermost_heavy_atom_ang": 0.2, "binding_energy_eV": {"r²SCAN": 203.39, "HSE06": 203.37, "PBEsol": 203.34}, "shifts": [{"from": "free Cl2's Cl bonded to Cl", "eV": {"r²SCAN": -4.53, "HSE06": -4.52, "PBEsol": -4.57}, "initial-state_part_in_r²SCAN_eV": -1.95, "final-state_part_in_r²SCAN_eV": -2.58}], "in_r²SCAN": {"bader_charge_without_and_with_the_hole_e": [-0.78, -0.04], "species'_gain_of_bader_electrons_with_the_hole": 0.23, "correction_for_the_hole's_images_already_included_eV": 2.63}}, {"line": "Cl 2p3/2", "atom": "Cl2", "which_is": "Cl (which has no bond to the surface)", "atoms_like_it_with_itself": 1, "hydrogen_bonds": ["accepted from N, 1.95 Å from the H", "accepted from N, 2.34 Å from the H"], "height_over_the_clean_face's_outermost_heavy_atom_ang": 0.9, "binding_energy_eV": {"r²SCAN": 200.93, "HSE06": 200.88, "PBEsol": 201.08}, "shifts": [{"from": "free Cl2's Cl bonded to Cl", "eV": {"r²SCAN": -6.99, "HSE06": -7.01, "PBEsol": -6.83}, "initial-state_part_in_r²SCAN_eV": -4.49, "final-state_part_in_r²SCAN_eV": -2.5}], "in_r²SCAN": {"bader_charge_without_and_with_the_hole_e": [-0.76, 0.01], "species'_gain_of_bader_electrons_with_the_hole": 0.23, "correction_for_the_hole's_images_already_included_eV": 2.83}}, {"line": "Si 2p3/2", "atom": "Si3", "which_is": "surface Si bonded to 3 Si, and to Cl of the species", "atoms_like_it_with_itself": 1, "bond_lengths_ang": {"Si": [2.34, 2.35, 2.44], "species Cl": [2.12]}, "height_over_the_clean_face's_outermost_heavy_atom_ang": -1.8, "binding_energy_eV": {"r²SCAN": 104.11, "HSE06": 104.23, "PBEsol": 104.16}, "shifts": [{"from": "the substrate's own line", "eV": {"r²SCAN": 0.86, "HSE06": 0.87, "PBEsol": 0.77}, "initial-state_part_in_r²SCAN_eV": 0.66, "final-state_part_in_r²SCAN_eV": 0.2}], "in_r²SCAN": {"bader_charge_without_and_with_the_hole_e": [0.39, -0.59], "correction_for_the_hole's_images_already_included_eV": 2.41}}, {"line": "N 1s", "atom": "N4", "which_is": "surface N bonded to 3 H and Si", "atoms_like_it_with_itself": 1, "bond_lengths_ang": {"H": [1.02, 1.03, 1.07], "Si": [1.87]}, "hydrogen_bonds": ["donated to Cl, 1.95 Å from the H", "donated to N, 2.20 Å from the H"], "height_over_the_clean_face's_outermost_heavy_atom_ang": -0.1, "binding_energy_eV": {"r²SCAN": 404.54, "HSE06": 404.6, "PBEsol": 404.42}, "in_r²SCAN": {"bader_charge_without_and_with_the_hole_e": [-1.51, -1.5], "correction_for_the_hole's_images_already_included_eV": 2.63}}], "agreement_of_the_functionals": {"shifts_whose_sign_they_agree_on": 3, "shifts_whose_sign_they_disagree_on": 0, "their_mean_span": "0.11 eV, or 3% of the shifts' mean size"}, "clean_face's_top_atoms'_binding_energies_in_r²SCAN_eV": ["N bonded to 2 H and Si, 0.0 Å deep: 402.50", "Si bonded to N and 3 Si, 1.7 Å deep: 103.94", "Si bonded to H and 3 Si, 1.7 Å deep: 103.53", "Si bonded to 4 Si, 2.9 Å deep: 103.11"], "structure": {"about": "In Å, with z along the outward normal. The atoms with lines are numbered, and the rest of the species and the slab's nearest atoms follow.", "cell_ang": [[10.872, 0.0, 0.0], [0.0, 10.872, 0.0], [0.0, 0.0, 22.0]], "atoms": ["Cl1 0.00 0.00 0.00", "Cl2 5.18 -2.60 0.67", "Si3 -0.61 0.60 -1.94", "N4 -8.47 -2.85 -0.26", "H -9.04 -2.00 -0.22", "H -9.07 -3.64 0.03", "H -7.61 -2.74 0.36", "Si -7.76 -3.17 -1.96", "Si 1.21 1.53 -3.10", "H -5.51 -0.27 0.51", "Si -1.54 -1.22 -3.10", "Si -2.35 2.31 -1.83", "H -5.77 -5.34 -0.45", "H -2.81 -2.45 -0.44", "N -5.22 0.39 -0.21", "N -10.58 -5.22 -0.20", "Si -9.55 -4.07 -3.18", "Si -6.05 -4.86 -1.82", "Si -4.99 -0.34 -1.76", "H -11.40 -4.65 -0.02", "Si -3.32 -2.08 -1.79", "Si -0.11 2.83 -4.55", "Si -2.80 0.09 -4.58", "N -2.93 2.70 -0.26", "Si -6.79 -1.30 -3.00"]}, "run_times": ["the ground state of a slab in VASP, in PBEsol and then r²SCAN, with its answer to a field (90 atoms): 459 s on 16 vCPUs (Intel Xeon).", "the ground state of a slab in VASP, in PBEsol and then r²SCAN and then HSE06 (90 atoms): 490 s on 16 vCPUs (AMD EPYC).", "a core hole of a slab in VASP, in PBEsol and then r²SCAN, 4 runs (90 atoms): 182 to 252 s each on 16 vCPUs (AMD EPYC, Intel Xeon).", "a core hole of a slab in VASP, in PBEsol and then r²SCAN and then HSE06, 4 runs (90 atoms): 295 to 449 s each on 16 vCPUs (Intel Xeon)."]}